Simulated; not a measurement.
{"formula": "BiAl2S4", "space_group": "P4/nnc", "property": "point defect", "of": {"defect": "O on S's site"}, "method": {"name": "HSE06 supercell at one k-point, with the atoms held where r²SCAN left them after a search in PBEsol, and corrected for its size", "program": "VASP 6.6.1, with our DFT code for the band gap and the permittivities, and pydefect 0.10.1 for the correction", "known_error": "This sort of defect wasn't checked systematically, but donors' levels deeper than 0.1 eV were 0.3 eV from measured ones on average, and anion vacancies' 0.5 eV."}, "notes": ["Charges from +4 to −2 were calculated, in a supercell of 56 atoms whose images lie 10.8 Å apart. There, at one mean-value k-point, away from Γ, VASP relaxed 21 defect structures with PBEsol, and then, with r²SCAN, the best at each charge that the defect held. A relaxation stops, often at its first step in the second functional, once it is predicted to gain under 4 meV more in the first or 8 meV in the second, and that gain is counted. One that runs out of steps may have up to 50 meV left. The size correction (after Kumagai and Oba) uses a static permittivity of 7.6 to 15.8 by axis.", "An electron that might trap itself beside it wasn't sought. Only the nearest neighbours are listed, so longer bonds may be left out.", "In such a compound of Bi, HSE06's gap may be too wide as well as too narrow, and the levels' depths err with it.", "The remaining notes are on the crystal's structure and ground state.", "Without spin–orbit coupling, the gap in r²SCAN of a compound of Pb, Bi or Po can be far wider than the real one, as it is in PbTe and Bi₂Te₃.", "With spin–orbit coupling a gap in r²SCAN is usually too narrow, so it needn't be nearer the real one than the gap without."], "caution": "Some of these results are doubtful; see the notes after them.", "structure": {"origin_choice": 2, "cell": {"a": 7.621, "c": 11.944}, "sites": [["Bi", "4e", 0.25, 0.25, 0.1188], ["Al", "4c", 0.25, 0.75, 0.75], ["Al", "4d", 0.25, 0.75, 0], ["S", "16k", 0.0895, 0.5944, 0.6251]], "relaxed_in": "r²SCAN", "starting_structure": "a calculated one from the Materials Project"}, "values": {"host_band_gap_eV": 3.38, "stable_charges": null, "transition_levels": [{"charges": "+4/0", "above_valence_band_eV": 0.59, "below_conduction_band_eV": 2.79}, {"charges": "0/-1", "above_valence_band_eV": null, "below_conduction_band_eV": null}, {"charges": "-1/-2", "above_valence_band_eV": null, "below_conduction_band_eV": null}]}, "ground_state": {"method": "r²SCAN", "program": "our DFT code", "energy_above_hull_meV_per_atom": 0, "magnetic_order": "none"}, "notes_on_the_results": {"notes": ["VASP then ran HSE06 on eight of the defect's structures and on the perfect cell, with the atoms held. Those are the states that were stable in r²SCAN or might become so, and the hybrid hasn't tested any other charge. The valence-band top is the perfect cell's highest level, moved by r²SCAN's step from its k-point to the true top, and the gap of 3.4 eV is HSE06's by our DFT code. These values leave out spin–orbit coupling, which narrows the ground state's gap by 0.96 eV.", "The study in r²SCAN has these doubts. At a charge of −1, but for the move of the conduction-band bottom to HSE06's, electrons are bound hardly more deeply than in the perfect crystal, if at all, and may lie on the host. So that charge isn't counted. Whether a charge more negative than 0 is stable isn't known, since that turns on an energy that this method can't give. The hybrid ran only on its structures, so a level beside a charge of −1 isn't settled here either.", "As the Fermi level rises through the gap, the defect's charge seems to go from +4 to 0, then −1, then −2. (+4/0) lies 0.59 eV above the valence-band top and 2.79 eV below the conduction-band bottom. It takes more than one electron at once (negative U), and there the charge +3 lies 0.70 eV higher, +2 lies 0.17 eV higher and +1 lies 0.32 eV higher. (0/−1) isn't settled, and came out 2.94 eV above the valence-band top and 0.44 eV below the conduction-band bottom. (−1/−2) isn't settled, and came out 3.28 eV above the valence-band top and 0.09 eV below the conduction-band bottom.", "Counting from the valence-band top, the study from r²SCAN's energies, in the same gap, has (+4/0) at 0.57 eV; (0/−1) at 2.93 eV; (−1/−2) at 3.31 eV. Not all of that study's levels are settled.", "At a charge of 0, it has 2 Al at 1.79 Å, where S had 2 Al at 2.27 Å, and lies 0.8 Å off the site. At a charge of −1, with one unpaired electron and 77% of the atoms' spin on one Bi, it has 2 Al at 1.75 Å, where S had 2 Al at 2.27 Å, and lies 0.7 Å off the site. At a charge of −2, it has 2 Al at 1.72 Å, where S had 2 Al at 2.27 Å, and lies 0.7 Å off the site. At a charge of +4, it has 2 Al at 1.83 Å and 1 Bi at 2.21 Å, where S had 2 Al at 2.27 Å, and lies 0.6 Å off the site, and 4 Bi atoms have moved 1.3 to 1.8 Å off their sites.", "At a charge of +4 at least one starting structure didn't settle, or rearranged the whole cell, and is left out. That near the conduction-band bottom, and at so high a charge, (−1/−2) may not lie in the gap at all, given the error of the correction for the cell's size."]}, "run_times": {"this_property": ["Our DFT code, r²SCAN single point (28 atoms, 18 k-points): 14 s on 4 vCPUs (AMD EPYC).", "Our DFT code, HSE06 single point with band energies (28 atoms, 18 k-points, bands at 4 k-points): 2.2 min on 32 vCPUs (AMD EPYC).", "Our DFT code, r²SCAN single point with band energies (28 atoms, 32 k-points, bands at 4 k-points): 23 s on 4 vCPUs (AMD EPYC).", "Our DFT code, r²SCAN DFPT Γ-point phonons, permittivity and Born charges with their ground state (28 atoms, 18 k-points, further k-points of its own for the field's response): 62 s on 16 vCPUs (AMD EPYC).", "pydefect, finite-size charge corrections, 57 runs: 2 to 9 s each on 4 vCPUs, summing to 4.0 min.", "Its runs, timed or not, include those on the perfect crystal, and the semilocal search for the defect's structures."]}}